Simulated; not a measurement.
{"formula": "Tb2Au2In", "space_group": "P4/mbm", "property": "electron–phonon coupling and superconductivity", "method": {"name": "Harmonic phonons and their coupling to the electrons by linear response in r²SCAN, without spin–orbit coupling, and then the isotropic Eliashberg equations, with an assumed μ* of 0.13, the conventional value (arXiv:cond-mat/9604124), which we take at the phonons' root mean square energy", "program": "our DFT code", "known_error": "In our tests on 39 superconductors it gave 0.3 to 5.5 times the measured transition temperature, and typically 1.3 times, on 20 its λ was typically 1.5 times the value inferred from experiment, and a few metals that hardly superconduct, or don't, got transitions of up to 12 K, but no crystal in those tests has 4f moments."}, "notes": ["The mesh of phonons stands for a supercell 13 Å wide. The electrons' smearing of 0.4 eV, with which the phonons were calculated, can hide a weak charge-density wave. For the sums over the Fermi surface, the phonons and their coupling were interpolated onto a much denser mesh.", "The 4f moments of Tb, which would break the pairs and could remove any transition, are left out. Spin–orbit coupling is left out, which may matter with Au.", "Our own script gets the gap at 0 K, which is Δ and not 2Δ, from the isotropic transition by Mitrović's fit, the coherence length from that gap, and the penetration depth from λ and the plasma energy, as means over directions for a crystal without defects.", "The remaining notes are on the crystal's structure and ground state.", "Tb is calculated as trivalent, with its 4f electrons held in the core, so their moment and levels are left out. Its PAW file is pslibrary's, regenerated with an added f projector that was set by agreement with VASP.", "The ground state's values with spin–orbit coupling are our DFT code's without it, plus the changes that VASP finds in r²SCAN, since our DFT code can't add it with our PAW files that hold 4f electrons in the core."], "caution": "Some of these results are doubtful; see the notes after them.", "values": {"electron_phonon_coupling_lambda": 0.59, "lambda_by_the_element_that_moves": {"Tb": 0.21, "Au": 0.21, "In": 0.16}, "three_lowest_branches_share_of_lambda_percent": 31, "most_strongly_coupled_share_of_the_zone_that_gives_half_of_lambda_percent": 35, "superconducting_temperature_without_4f_moments_K": 1.0, "superconducting_temperature_at_other_mu_star_without_4f_moments_K": {"0.10": 1.5, "0.16": 0.62}, "superconducting_temperature_anisotropic_without_4f_moments_K": 1.3, "superconducting_temperature_by_mcmillans_formula_without_4f_moments_K": 1.2, "superconducting_temperature_by_allen_and_dynes_formula_without_4f_moments_K": 1.2, "superconducting_gap_without_4f_moments_meV": 0.15, "gap_spread_without_4f_moments_percent": 96, "london_penetration_depth_without_4f_moments_nm": 65, "coherence_length_without_4f_moments_nm": 370, "sommerfeld_coefficient_with_phonon_enhancement_mJ_per_K2_per_mol_of_formula_units": 13, "states_of_both_spins_at_fermi_level_per_eV_per_atom": 0.69, "plasma_energy_eV": 3.8, "root_mean_square_fermi_speed_1e6_m_per_s": 0.44, "coupling_weighted_logarithmic_mean_phonon_energy_meV": 6.8, "coupling_weighted_root_mean_square_phonon_energy_meV": 9.2, "lambda_times_mean_square_phonon_energy_meV2": 50, "phonon_energy_below_which_half_of_lambda_lies_meV": 7.7, "highest_phonon_energy_meV": 18}, "structure": {"cell": {"a": 7.932, "c": 3.724}, "sites": [["Tb", "4g", 0.17, 0.67, 0], ["Au", "4h", 0.3718, 0.8718, 0.5], ["In", "2b", 0, 0, 0.5]], "relaxed_in": "r²SCAN", "starting_structure": "a calculated one from the Materials Project"}, "ground_state": {"method": "r²SCAN", "program": "our DFT code", "energy_above_hull_meV_per_atom": 0, "magnetic_order_without_4f_moments": "none"}, "notes_on_the_results": {"notes": ["The density of states is averaged over much less than 0.1 eV, and a mean over that range differs from it.", "The anisotropic transition temperature is from equations that let the gap vary over the Fermi surface, and follow the density of states away from the Fermi level. At a quarter of that temperature, the middle 90% of the states at the Fermi level have gaps of 0.10 to 0.27 meV, a spread of 96% of their mean.", "With an eighth of the points on the mesh for the Fermi surface, λ comes out within 1%, and the transition within 0.1 K. The density of states on the mesh for the Fermi surface is 5% below the converged one, so λ is probably about as much too low. The figure that is given for the states at the Fermi level is the converged one, and not the mesh's. There were 2 runs, in which the phonons' mesh, the k-points and the Fermi surface's mesh stood for supercells of the following widths. At 11, 34 and 90 Å, the softest phonons depended much on their interpolation, and λ was 0.58. The run at 13, 27 and 108 Å gave this result. At q = (0.5, 0, 0) and q = (0.5, 0, 0.5) in the reciprocal axes of the cell that is given, where a distortion would double the primitive cell, the phonons are merely interpolated, so an instability there could be missed."]}, "run_times": {"this_property": ["Our DFT code, r²SCAN single point, 2 runs (10 atoms): 9 s (54 k-points) and 22 s (400 k-points) on 4 vCPUs (Intel Xeon).", "Our DFT code, r²SCAN relaxation (10 atoms, 160 k-points, 4 steps): 10 s on 16 vCPUs (Intel Xeon).", "Our DFT code, r²SCAN DFPT electron–phonon coupling with its ground state, Boltzmann resistivity and Eliashberg equations, 2 runs (10 atoms): 37 min (162 k-points, 6-point q-mesh, 3,072-point fine k- and q-mesh) and 38 min (64 k-points, 8-point q-mesh, 4,096-point fine k- and q-mesh) on 60 vCPUs (Intel Xeon).", "Together these used 75 vCPU-hours."]}}